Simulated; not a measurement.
{"series": "O K edges: added H atoms in amorphous Ga–Zn oxides", "what_changes": "Zn's share of the cations, and the rate of cooling where the members' names differ in it", "about": "These values are gathered from the members' own records, and the series may have further members that aren't given here. A pair of members is compared in the methods that have both. The methods disagree on it if two put it in opposite orders, each by more than any stated margin, and it's otherwise too close to tell if one is within that margin. Signs are counted likewise. A percentage is null where the mean size is within the margin. Agreement between methods doesn't show that they're right.", "quantities": [{"quantity": "the mean over a film of the change from the perfect film in the edge of a hydroxyl's O at charge +1, in eV", "methods_and_checks": ["Plane-wave PAW DFT in VASP 6.6.1, with the potentials In_d, Ga_d_GW, Zn, O and H, at 450 eV, in a periodic amorphous cell of about 72 metal atoms, made self-consistent at the one k-point (¼, ¼, ¼). Each run begins with a rough one in PBEsol, which in a charged cell gives a BRMIX warning, as it starts from neutral atoms. Every run is a single point at a structure that r²SCAN relaxed in our DFT code, in a cell that a learned potential had quenched. A defect's structure is a minimum from a search about one site. It needn't be the lowest there, nor its charge the stable one. The cell has one defect for about 100 O, and a uniform background cancels any charge. Its O are matched to the perfect film's by the least movement, which also names any vacant site, and a distance from the defect is from the nearest of that site and its H. The O K edge is the absorption of X-rays by one O's 1s electron, in the dipole approximation, as the mean of three polarisations. The cell is made self-consistent, without spin, with a whole 1s electron or half of one taken from that O and from the cell, in the meta-GGA r²SCAN or LAK. With that density held, the empty levels are found at four special k-points. A line's energy is its level, plus the cost in total energy of the whole hole in the same functional, plus one constant for each method, which puts crystalline ZnO's highest peak at 537.6 eV, the median of seven published spectra, which span 1.1 eV. Lines are Gaussians, 1 eV wide at half height, and there are no vibrations or excitations of a second electron. Everything is for 528 to 548 eV. The edge is where the cross-section first reaches 0.25 Mb, the mean energy is weighted by it, and a peak is a maximum that stands out by 3% of the highest. An initial-state shift is the depth of r²SCAN's 1s level with no hole, less the mean in the perfect cell. For that, the levels of the half of the atoms that lie furthest from the defect are aligned with the perfect cell's. The O is the hydroxyl's, or at a vacancy the one within 4 Å whose level the vacancy changes most, up or down. It's compared with the O at the same site of the perfect film. A film's spectrum would be the mean over all its O. The initial-state shifts aren't corrected for the charged defect's periodic images or background. In, Ga and Zn count as bonded to O within 2.65, 2.35 and 2.5 Å, and to H within 2.45, 2.2 and 2.25, and H to O within 1.3. At three sites in r²SCAN with a whole hole, a 3×3×3 mesh in place of the four k-points changed the cross-section by 1% on average, and moved the edge and peaks by at most 0.1 eV, though a faint peak can come or go. No larger cell was tried, and no second code has repeated a spectrum. Six measured peaks of crystalline β-Ga₂O₃, In₂O₃ and Mg(OH)₂ were compared with our nearest ones. On the scale that we had fixed beforehand, from the highest peaks of ZnO and MgO, r²SCAN's with a whole hole were 1.0 eV off on average, or 30% of the peaks' spacing, which misses our bar of 15%. That matched different peaks of MgO, so after seeing the spectra we set the scale here on ZnO alone. On it the miss is 0.5 eV (15%) with a whole hole in either functional, which is no fresh test. Half a hole does as well on the oxides, but gives no separate first peak in the hydroxide. The heights weren't checked, and we found no measured spectrum of a film like these or of a defect. Sites with no such form, which can be most of them, give no value. Two sites that lead to one form count once, and a quantity is over those that have it in all its methods. The methods share their atoms, so they can agree on a difference that is only the sample's scatter."], "members": [{"member": "In:Ga:Zn = 0:1:0, cooled at 10 K/ps", "note": "Over 31 values, with a standard error of about 0.09. In 8, the form leaves a lasting rearrangement of the film. In 2, the form lies over another that a wider search found at its site.", "r²SCAN, whole hole": 1.72, "r²SCAN, half a hole": 1.86, "LAK, whole hole": 1.74}, {"member": "In:Ga:Zn = 0:5:1, cooled at 10 K/ps", "note": "Over 33 values, with a standard error of about 0.09. In 8, the form leaves a lasting rearrangement of the film. In 4, the form lies over another that a wider search found at its site.", "r²SCAN, whole hole": 1.8, "r²SCAN, half a hole": 1.92, "LAK, whole hole": 1.87}, {"member": "In:Ga:Zn = 0:2:1, cooled at 10 K/ps", "note": "Over 32 values, with a standard error of about 0.08. In 13, the form leaves a lasting rearrangement of the film. In 1, the form lies over another that a wider search found at its site.", "r²SCAN, whole hole": 1.67, "r²SCAN, half a hole": 1.82, "LAK, whole hole": 1.76}, {"member": "In:Ga:Zn = 0:1:1, cooled at 10 K/ps", "note": "Over 32 values, with a standard error of about 0.07. In 12, the form leaves a lasting rearrangement of the film. In 2, the form lies over another that a wider search found at its site.", "r²SCAN, whole hole": 1.7, "r²SCAN, half a hole": 1.92, "LAK, whole hole": 1.77}, {"member": "In:Ga:Zn = 0:1:2, cooled at 30 K/ps", "note": "Over 27 values, with a standard error of about 0.07. In 14, the form leaves a lasting rearrangement of the film. In 1, the form lies over another that a wider search found at its site.", "r²SCAN, whole hole": 1.75, "r²SCAN, half a hole": 1.97, "LAK, whole hole": 1.81}, {"member": "In:Ga:Zn = 0:1:5, cooled at 30 K/ps", "note": "Over 28 values, with a standard error of about 0.06. In 10, the form leaves a lasting rearrangement of the film. In 2, the form lies over another that a wider search found at its site.", "r²SCAN, whole hole": 1.69, "r²SCAN, half a hole": 2.01, "LAK, whole hole": 1.74}], "agreement": {"margin": 0.13, "all methods": {"on_each_member's_sign": {"agree": 6, "disagree": 0}, "on_each_pair's_order": {"agree": 0, "disagree": 0, "too_close_to_tell": 15}}, "r²SCAN, half a hole against r²SCAN, whole hole": {"on_each_member's_sign": {"agree": 6, "disagree": 0}, "on_each_pair's_order": {"agree": 0, "disagree": 0, "too_close_to_tell": 15}, "mean_difference": 0.195, "mean_absolute_difference_as_percent_of_the_mean_size": 11.3, "mean_absolute_difference_in_changes_between_members_as_percent_of_their_mean_size": null}, "LAK, whole hole against r²SCAN, whole hole": {"on_each_member's_sign": {"agree": 6, "disagree": 0}, "on_each_pair's_order": {"agree": 0, "disagree": 0, "too_close_to_tell": 15}, "mean_difference": 0.06, "mean_absolute_difference_as_percent_of_the_mean_size": 3.5, "mean_absolute_difference_in_changes_between_members_as_percent_of_their_mean_size": null}}}, {"quantity": "the mean over a film of the change from the perfect film in the mean energy of a hydroxyl's O at charge +1, in eV", "methods_and_checks": ["Plane-wave PAW DFT in VASP 6.6.1, with the potentials In_d, Ga_d_GW, Zn, O and H, at 450 eV, in a periodic amorphous cell of about 72 metal atoms, made self-consistent at the one k-point (¼, ¼, ¼). Each run begins with a rough one in PBEsol, which in a charged cell gives a BRMIX warning, as it starts from neutral atoms. Every run is a single point at a structure that r²SCAN relaxed in our DFT code, in a cell that a learned potential had quenched. A defect's structure is a minimum from a search about one site. It needn't be the lowest there, nor its charge the stable one. The cell has one defect for about 100 O, and a uniform background cancels any charge. Its O are matched to the perfect film's by the least movement, which also names any vacant site, and a distance from the defect is from the nearest of that site and its H. The O K edge is the absorption of X-rays by one O's 1s electron, in the dipole approximation, as the mean of three polarisations. The cell is made self-consistent, without spin, with a whole 1s electron or half of one taken from that O and from the cell, in the meta-GGA r²SCAN or LAK. With that density held, the empty levels are found at four special k-points. A line's energy is its level, plus the cost in total energy of the whole hole in the same functional, plus one constant for each method, which puts crystalline ZnO's highest peak at 537.6 eV, the median of seven published spectra, which span 1.1 eV. Lines are Gaussians, 1 eV wide at half height, and there are no vibrations or excitations of a second electron. Everything is for 528 to 548 eV. The edge is where the cross-section first reaches 0.25 Mb, the mean energy is weighted by it, and a peak is a maximum that stands out by 3% of the highest. An initial-state shift is the depth of r²SCAN's 1s level with no hole, less the mean in the perfect cell. For that, the levels of the half of the atoms that lie furthest from the defect are aligned with the perfect cell's. The O is the hydroxyl's, or at a vacancy the one within 4 Å whose level the vacancy changes most, up or down. It's compared with the O at the same site of the perfect film. A film's spectrum would be the mean over all its O. The initial-state shifts aren't corrected for the charged defect's periodic images or background. In, Ga and Zn count as bonded to O within 2.65, 2.35 and 2.5 Å, and to H within 2.45, 2.2 and 2.25, and H to O within 1.3. At three sites in r²SCAN with a whole hole, a 3×3×3 mesh in place of the four k-points changed the cross-section by 1% on average, and moved the edge and peaks by at most 0.1 eV, though a faint peak can come or go. No larger cell was tried, and no second code has repeated a spectrum. Six measured peaks of crystalline β-Ga₂O₃, In₂O₃ and Mg(OH)₂ were compared with our nearest ones. On the scale that we had fixed beforehand, from the highest peaks of ZnO and MgO, r²SCAN's with a whole hole were 1.0 eV off on average, or 30% of the peaks' spacing, which misses our bar of 15%. That matched different peaks of MgO, so after seeing the spectra we set the scale here on ZnO alone. On it the miss is 0.5 eV (15%) with a whole hole in either functional, which is no fresh test. Half a hole does as well on the oxides, but gives no separate first peak in the hydroxide. The heights weren't checked, and we found no measured spectrum of a film like these or of a defect. Sites with no such form, which can be most of them, give no value. Two sites that lead to one form count once, and a quantity is over those that have it in all its methods. The methods share their atoms, so they can agree on a difference that is only the sample's scatter."], "members": [{"member": "In:Ga:Zn = 0:1:0, cooled at 10 K/ps", "note": "Over 31 values, with a standard error of about 0.05. In 8, the form leaves a lasting rearrangement of the film. In 2, the form lies over another that a wider search found at its site.", "r²SCAN, whole hole": 0.86, "r²SCAN, half a hole": 1.25, "LAK, whole hole": 0.88}, {"member": "In:Ga:Zn = 0:5:1, cooled at 10 K/ps", "note": "Over 33 values, with a standard error of about 0.05. In 8, the form leaves a lasting rearrangement of the film. In 4, the form lies over another that a wider search found at its site.", "r²SCAN, whole hole": 0.98, "r²SCAN, half a hole": 1.38, "LAK, whole hole": 1.0}, {"member": "In:Ga:Zn = 0:2:1, cooled at 10 K/ps", "note": "Over 32 values, with a standard error of about 0.05. In 13, the form leaves a lasting rearrangement of the film. In 1, the form lies over another that a wider search found at its site.", "r²SCAN, whole hole": 0.87, "r²SCAN, half a hole": 1.26, "LAK, whole hole": 0.9}, {"member": "In:Ga:Zn = 0:1:1, cooled at 10 K/ps", "note": "Over 32 values, with a standard error of about 0.04. In 12, the form leaves a lasting rearrangement of the film. In 2, the form lies over another that a wider search found at its site.", "r²SCAN, whole hole": 0.88, "r²SCAN, half a hole": 1.3, "LAK, whole hole": 0.91}, {"member": "In:Ga:Zn = 0:1:2, cooled at 30 K/ps", "note": "Over 27 values, with a standard error of about 0.05. In 14, the form leaves a lasting rearrangement of the film. In 1, the form lies over another that a wider search found at its site.", "r²SCAN, whole hole": 0.83, "r²SCAN, half a hole": 1.29, "LAK, whole hole": 0.86}, {"member": "In:Ga:Zn = 0:1:5, cooled at 30 K/ps", "note": "Over 28 values, with a standard error of about 0.04. In 10, the form leaves a lasting rearrangement of the film. In 2, the form lies over another that a wider search found at its site.", "r²SCAN, whole hole": 0.86, "r²SCAN, half a hole": 1.31, "LAK, whole hole": 0.89}], "agreement": {"margin": 0.07, "all methods": {"on_each_member's_sign": {"agree": 6, "disagree": 0}, "on_each_pair's_order": {"agree": 4, "disagree": 0, "too_close_to_tell": 11}}, "r²SCAN, half a hole against r²SCAN, whole hole": {"on_each_member's_sign": {"agree": 6, "disagree": 0}, "on_each_pair's_order": {"agree": 4, "disagree": 0, "too_close_to_tell": 11}, "mean_difference": 0.418, "mean_absolute_difference_as_percent_of_the_mean_size": 47.5, "mean_absolute_difference_in_changes_between_members_as_percent_of_their_mean_size": null}, "LAK, whole hole against r²SCAN, whole hole": {"on_each_member's_sign": {"agree": 6, "disagree": 0}, "on_each_pair's_order": {"agree": 5, "disagree": 0, "too_close_to_tell": 10}, "mean_difference": 0.0267, "mean_absolute_difference_as_percent_of_the_mean_size": 3.0, "mean_absolute_difference_in_changes_between_members_as_percent_of_their_mean_size": null}}}, {"quantity": "the mean over a film of the edge of a hydroxyl's O at charge +1, in eV", "methods_and_checks": ["Plane-wave PAW DFT in VASP 6.6.1, with the potentials In_d, Ga_d_GW, Zn, O and H, at 450 eV, in a periodic amorphous cell of about 72 metal atoms, made self-consistent at the one k-point (¼, ¼, ¼). Each run begins with a rough one in PBEsol, which in a charged cell gives a BRMIX warning, as it starts from neutral atoms. Every run is a single point at a structure that r²SCAN relaxed in our DFT code, in a cell that a learned potential had quenched. A defect's structure is a minimum from a search about one site. It needn't be the lowest there, nor its charge the stable one. The cell has one defect for about 100 O, and a uniform background cancels any charge. Its O are matched to the perfect film's by the least movement, which also names any vacant site, and a distance from the defect is from the nearest of that site and its H. The O K edge is the absorption of X-rays by one O's 1s electron, in the dipole approximation, as the mean of three polarisations. The cell is made self-consistent, without spin, with a whole 1s electron or half of one taken from that O and from the cell, in the meta-GGA r²SCAN or LAK. With that density held, the empty levels are found at four special k-points. A line's energy is its level, plus the cost in total energy of the whole hole in the same functional, plus one constant for each method, which puts crystalline ZnO's highest peak at 537.6 eV, the median of seven published spectra, which span 1.1 eV. Lines are Gaussians, 1 eV wide at half height, and there are no vibrations or excitations of a second electron. Everything is for 528 to 548 eV. The edge is where the cross-section first reaches 0.25 Mb, the mean energy is weighted by it, and a peak is a maximum that stands out by 3% of the highest. An initial-state shift is the depth of r²SCAN's 1s level with no hole, less the mean in the perfect cell. For that, the levels of the half of the atoms that lie furthest from the defect are aligned with the perfect cell's. The O is the hydroxyl's, or at a vacancy the one within 4 Å whose level the vacancy changes most, up or down. It's compared with the O at the same site of the perfect film. A film's spectrum would be the mean over all its O. The initial-state shifts aren't corrected for the charged defect's periodic images or background. In, Ga and Zn count as bonded to O within 2.65, 2.35 and 2.5 Å, and to H within 2.45, 2.2 and 2.25, and H to O within 1.3. At three sites in r²SCAN with a whole hole, a 3×3×3 mesh in place of the four k-points changed the cross-section by 1% on average, and moved the edge and peaks by at most 0.1 eV, though a faint peak can come or go. No larger cell was tried, and no second code has repeated a spectrum. Six measured peaks of crystalline β-Ga₂O₃, In₂O₃ and Mg(OH)₂ were compared with our nearest ones. On the scale that we had fixed beforehand, from the highest peaks of ZnO and MgO, r²SCAN's with a whole hole were 1.0 eV off on average, or 30% of the peaks' spacing, which misses our bar of 15%. That matched different peaks of MgO, so after seeing the spectra we set the scale here on ZnO alone. On it the miss is 0.5 eV (15%) with a whole hole in either functional, which is no fresh test. Half a hole does as well on the oxides, but gives no separate first peak in the hydroxide. The heights weren't checked, and we found no measured spectrum of a film like these or of a defect. Sites with no such form, which can be most of them, give no value. Two sites that lead to one form count once, and a quantity is over those that have it in all its methods. The methods share their atoms, so they can agree on a difference that is only the sample's scatter."], "members": [{"member": "In:Ga:Zn = 0:1:0, cooled at 10 K/ps", "note": "Over 31 values, with a standard error of about 0.06. In 8, the form leaves a lasting rearrangement of the film. In 2, the form lies over another that a wider search found at its site.", "r²SCAN, whole hole": 534.15, "r²SCAN, half a hole": 534.43, "LAK, whole hole": 534.14}, {"member": "In:Ga:Zn = 0:5:1, cooled at 10 K/ps", "note": "Over 33 values, with a standard error of about 0.07. In 8, the form leaves a lasting rearrangement of the film. In 4, the form lies over another that a wider search found at its site.", "r²SCAN, whole hole": 534.11, "r²SCAN, half a hole": 534.34, "LAK, whole hole": 534.11}, {"member": "In:Ga:Zn = 0:2:1, cooled at 10 K/ps", "note": "Over 32 values, with a standard error of about 0.06. In 13, the form leaves a lasting rearrangement of the film. In 1, the form lies over another that a wider search found at its site.", "r²SCAN, whole hole": 533.97, "r²SCAN, half a hole": 534.16, "LAK, whole hole": 533.96}, {"member": "In:Ga:Zn = 0:1:1, cooled at 10 K/ps", "note": "Over 32 values, with a standard error of about 0.06. In 12, the form leaves a lasting rearrangement of the film. In 2, the form lies over another that a wider search found at its site.", "r²SCAN, whole hole": 533.89, "r²SCAN, half a hole": 534.1, "LAK, whole hole": 533.86}, {"member": "In:Ga:Zn = 0:1:2, cooled at 30 K/ps", "note": "Over 27 values, with a standard error of about 0.06. In 14, the form leaves a lasting rearrangement of the film. In 1, the form lies over another that a wider search found at its site.", "r²SCAN, whole hole": 533.77, "r²SCAN, half a hole": 533.96, "LAK, whole hole": 533.73}, {"member": "In:Ga:Zn = 0:1:5, cooled at 30 K/ps", "note": "Over 28 values, with a standard error of about 0.05. In 10, the form leaves a lasting rearrangement of the film. In 2, the form lies over another that a wider search found at its site.", "r²SCAN, whole hole": 533.64, "r²SCAN, half a hole": 533.84, "LAK, whole hole": 533.58}], "agreement": {"margin": 0.1, "all methods": {"on_each_member's_sign": {"agree": 6, "disagree": 0}, "on_each_pair's_order": {"agree": 13, "disagree": 0, "too_close_to_tell": 2}}, "r²SCAN, half a hole against r²SCAN, whole hole": {"on_each_member's_sign": {"agree": 6, "disagree": 0}, "on_each_pair's_order": {"agree": 13, "disagree": 0, "too_close_to_tell": 2}, "mean_difference": 0.217, "mean_absolute_difference_as_percent_of_the_mean_size": 0.0, "mean_absolute_difference_in_changes_between_members_as_percent_of_their_mean_size": 15.9}, "LAK, whole hole against r²SCAN, whole hole": {"on_each_member's_sign": {"agree": 6, "disagree": 0}, "on_each_pair's_order": {"agree": 13, "disagree": 0, "too_close_to_tell": 2}, "mean_difference": -0.025, "mean_absolute_difference_as_percent_of_the_mean_size": 0.0, "mean_absolute_difference_in_changes_between_members_as_percent_of_their_mean_size": 11.2}}}, {"quantity": "the mean over a film of the mean energy of a hydroxyl's O at charge +1, in eV", "methods_and_checks": ["Plane-wave PAW DFT in VASP 6.6.1, with the potentials In_d, Ga_d_GW, Zn, O and H, at 450 eV, in a periodic amorphous cell of about 72 metal atoms, made self-consistent at the one k-point (¼, ¼, ¼). Each run begins with a rough one in PBEsol, which in a charged cell gives a BRMIX warning, as it starts from neutral atoms. Every run is a single point at a structure that r²SCAN relaxed in our DFT code, in a cell that a learned potential had quenched. A defect's structure is a minimum from a search about one site. It needn't be the lowest there, nor its charge the stable one. The cell has one defect for about 100 O, and a uniform background cancels any charge. Its O are matched to the perfect film's by the least movement, which also names any vacant site, and a distance from the defect is from the nearest of that site and its H. The O K edge is the absorption of X-rays by one O's 1s electron, in the dipole approximation, as the mean of three polarisations. The cell is made self-consistent, without spin, with a whole 1s electron or half of one taken from that O and from the cell, in the meta-GGA r²SCAN or LAK. With that density held, the empty levels are found at four special k-points. A line's energy is its level, plus the cost in total energy of the whole hole in the same functional, plus one constant for each method, which puts crystalline ZnO's highest peak at 537.6 eV, the median of seven published spectra, which span 1.1 eV. Lines are Gaussians, 1 eV wide at half height, and there are no vibrations or excitations of a second electron. Everything is for 528 to 548 eV. The edge is where the cross-section first reaches 0.25 Mb, the mean energy is weighted by it, and a peak is a maximum that stands out by 3% of the highest. An initial-state shift is the depth of r²SCAN's 1s level with no hole, less the mean in the perfect cell. For that, the levels of the half of the atoms that lie furthest from the defect are aligned with the perfect cell's. The O is the hydroxyl's, or at a vacancy the one within 4 Å whose level the vacancy changes most, up or down. It's compared with the O at the same site of the perfect film. A film's spectrum would be the mean over all its O. The initial-state shifts aren't corrected for the charged defect's periodic images or background. In, Ga and Zn count as bonded to O within 2.65, 2.35 and 2.5 Å, and to H within 2.45, 2.2 and 2.25, and H to O within 1.3. At three sites in r²SCAN with a whole hole, a 3×3×3 mesh in place of the four k-points changed the cross-section by 1% on average, and moved the edge and peaks by at most 0.1 eV, though a faint peak can come or go. No larger cell was tried, and no second code has repeated a spectrum. Six measured peaks of crystalline β-Ga₂O₃, In₂O₃ and Mg(OH)₂ were compared with our nearest ones. On the scale that we had fixed beforehand, from the highest peaks of ZnO and MgO, r²SCAN's with a whole hole were 1.0 eV off on average, or 30% of the peaks' spacing, which misses our bar of 15%. That matched different peaks of MgO, so after seeing the spectra we set the scale here on ZnO alone. On it the miss is 0.5 eV (15%) with a whole hole in either functional, which is no fresh test. Half a hole does as well on the oxides, but gives no separate first peak in the hydroxide. The heights weren't checked, and we found no measured spectrum of a film like these or of a defect. Sites with no such form, which can be most of them, give no value. Two sites that lead to one form count once, and a quantity is over those that have it in all its methods. The methods share their atoms, so they can agree on a difference that is only the sample's scatter."], "members": [{"member": "In:Ga:Zn = 0:1:0, cooled at 10 K/ps", "note": "Over 31 values, with a standard error of about 0.04. In 8, the form leaves a lasting rearrangement of the film. In 2, the form lies over another that a wider search found at its site.", "r²SCAN, whole hole": 539.7, "r²SCAN, half a hole": 540.54, "LAK, whole hole": 539.7}, {"member": "In:Ga:Zn = 0:5:1, cooled at 10 K/ps", "note": "Over 33 values, with a standard error of about 0.05. In 8, the form leaves a lasting rearrangement of the film. In 4, the form lies over another that a wider search found at its site.", "r²SCAN, whole hole": 539.7, "r²SCAN, half a hole": 540.52, "LAK, whole hole": 539.68}, {"member": "In:Ga:Zn = 0:2:1, cooled at 10 K/ps", "note": "Over 32 values, with a standard error of about 0.05. In 13, the form leaves a lasting rearrangement of the film. In 1, the form lies over another that a wider search found at its site.", "r²SCAN, whole hole": 539.68, "r²SCAN, half a hole": 540.49, "LAK, whole hole": 539.66}, {"member": "In:Ga:Zn = 0:1:1, cooled at 10 K/ps", "note": "Over 32 values, with a standard error of about 0.05. In 12, the form leaves a lasting rearrangement of the film. In 2, the form lies over another that a wider search found at its site.", "r²SCAN, whole hole": 539.51, "r²SCAN, half a hole": 540.3, "LAK, whole hole": 539.49}, {"member": "In:Ga:Zn = 0:1:2, cooled at 30 K/ps", "note": "Over 27 values, with a standard error of about 0.06. In 14, the form leaves a lasting rearrangement of the film. In 1, the form lies over another that a wider search found at its site.", "r²SCAN, whole hole": 539.48, "r²SCAN, half a hole": 540.24, "LAK, whole hole": 539.45}, {"member": "In:Ga:Zn = 0:1:5, cooled at 30 K/ps", "note": "Over 28 values, with a standard error of about 0.04. In 10, the form leaves a lasting rearrangement of the film. In 2, the form lies over another that a wider search found at its site.", "r²SCAN, whole hole": 539.48, "r²SCAN, half a hole": 540.19, "LAK, whole hole": 539.44}], "agreement": {"margin": 0.08, "all methods": {"on_each_member's_sign": {"agree": 6, "disagree": 0}, "on_each_pair's_order": {"agree": 9, "disagree": 0, "too_close_to_tell": 6}}, "r²SCAN, half a hole against r²SCAN, whole hole": {"on_each_member's_sign": {"agree": 6, "disagree": 0}, "on_each_pair's_order": {"agree": 9, "disagree": 0, "too_close_to_tell": 6}, "mean_difference": 0.788, "mean_absolute_difference_as_percent_of_the_mean_size": 0.1, "mean_absolute_difference_in_changes_between_members_as_percent_of_their_mean_size": 44.0}, "LAK, whole hole against r²SCAN, whole hole": {"on_each_member's_sign": {"agree": 6, "disagree": 0}, "on_each_pair's_order": {"agree": 9, "disagree": 0, "too_close_to_tell": 6}, "mean_difference": -0.0217, "mean_absolute_difference_as_percent_of_the_mean_size": 0.0, "mean_absolute_difference_in_changes_between_members_as_percent_of_their_mean_size": 11.9}}}]}